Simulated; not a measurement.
{"formula": "Cs4Zn2PbSn", "space_group": "Amm2", "property": "refractive index and optical absorption", "method": {"name": "r²SCAN by independent particles, moved to HSE06's gap, without excitons, local fields, phonons or spin–orbit coupling", "program": "dft", "known_error": "In our tests on 54 crystals with direct gaps over 1.2 eV, it missed the refractive index measured below the gap by 3% on average, while Abbe numbers were about a quarter too high, and absorption near the edge was often only half the measured."}, "notes": ["If p, d or f levels of Pb form a band edge, spin–orbit coupling mixes them, which can brighten a weak or forbidden transition, though not one that parity forbids, and can shrink the spread between polarisations."], "caution": "The crystal's structure or ground state is in some doubt; see the notes after the results.", "structure": {"cell": {"a": 7.12, "b": 12.13, "c": 8.283}, "sites": [["Cs", "4d", 0, 0.1638, 0], ["Cs", "4e", 0.5, 0.1653, 0.3258], ["Zn", "4c", 0.2528, 0, 0.6663], ["Pb", "2a", 0, 0, 0.4325], ["Sn", "2b", 0.5, 0, 0.8948]], "relaxed_in": "r²SCAN", "starting_structure": "a calculated one from the Open Quantum Materials Database"}, "values": {"refractive_index_at_long_wavelengths": 3.18, "electronic_permittivity": 10.1, "refractive_index_at_589_nm": 3.29, "refractive_index_at_589_nm_by_polarisation": {"along a": 3.23, "along b": 2.83, "along c": 3.87}, "birefringence_at_long_wavelengths": 0.749, "birefringence_at_589_nm": 1.039, "abbe_number": null, "onset_of_direct_absorption_at_1_per_μm_eV": 0.99, "onset_above_band_gap_eV": 0.09, "onset_of_direct_absorption_at_10_per_μm_eV": 1.43, "direct_absorption_at_589_nm_per_μm": 43, "efficiency_of_an_ideal_solar_cell_0.5_μm_thick_by_direct_absorption_percent": 27.2}, "ground_state": {"method": "r²SCAN", "program": "dft", "energy_above_hull_meV_per_atom": 0, "magnetic_order": "none"}, "notes_on_the_results": {"notes": ["Every transition is moved up by 0.04 eV, which makes the least direct gap 0.90 eV, as in HSE06. That is also its band gap.", "The transition across r²SCAN's least direct gap, at Γ, is weak: its Kane energy 2|p|²/m is 0.55 eV, as a mean over polarisations (0.00 along a, 1.7 along b and 0.00 along c). That is summed over the 2 transitions within about 0.03 eV of the lowest. The first transition at that point whose mean Kane energy is 1 eV or more lies 0.84 eV higher.", "Some polarisation reaches 1 per μm at 0.90 eV, and at 1.25 eV all of them do, a spread of 0.34 eV. By axis, it is first reached at 1.24 eV along a, 0.90 eV along b and 1.24 eV along c.", "Up to 8 eV, the mean ε₂, smoothed by 0.1 eV, has peaks of 16 at 1.9 eV and 7.3 at 3.9 eV.", "Light of 589 nm lies above the direct gap, so the index there is the real part of a complex one, which we haven't tested and which can change fast with the wavelength. The mean index doesn't rise from 656 nm to 486, where it is 4.04 and 2.20, so it has no Abbe number.", "Sunlight (AM1.5G) offers 52.1 mA/cm² above the band gap of 0.90 eV, of which a film 500 nm thick on a mirror, with no reflection at its front, absorbs 48.4. With only the radiative loss of a perfect absorber with that gap, a film's efficiency would be 27.2%.", "The onsets share the error of HSE06's gap. In our tests on 27 semiconductors to which it gave under 1 eV, HSE06 missed the measured gap by 0.2 eV on average.", "The remaining notes are on the crystal's structure and ground state.", "Spin–orbit coupling narrows the gap in r²SCAN little, if at all. In our tests on such compounds of Pb, Bi or Po, that gap was typically 20 to 30% narrower than HSE06's, which may itself be too wide."]}, "run_times": {"this_property": ["HSE06 single point with band energies (8 atoms, 60 k-points, bands at 6 k-points): 19 s on 16 vCPUs (AMD EPYC).", "r²SCAN single point with independent-particle optics (8 atoms, 105 k-points, 103 bands, k·p interpolation between the k-points): 1.9 min on 4 vCPUs (Intel Xeon).", "r²SCAN single point with independent-particle optics (8 atoms, 105 k-points, 1 k-point for the optics, 16 empty bands): 50 s on 4 vCPUs (Intel Xeon).", "Together these used 16 vCPU-minutes."]}}